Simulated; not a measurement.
{"formula": "Ag2HgSnTe2S2", "space_group": "C2", "property": "point defect", "of": {"defect": "F on S's site"}, "method": {"name": "DD-RSH-CAM supercell at one k-point, with the atoms held where r²SCAN+rVV10 left them after a search in PBEsol, and corrected for its size", "program": "VASP 6.6.1, with our DFT code for the band gap and the permittivities, and pydefect 0.10.1 for the correction", "known_error": "Seventeen donors' levels were 0.19 eV from measured ones on average, but the six deeper than 0.1 eV were 0.4 off and the worst 1.7."}, "notes": ["Those differ slightly, which adds to the error of any difference between the runs, and can by itself fail a check.", "Charges from +1 to −1 were calculated, in a supercell of 48 atoms whose images lie 11.4 Å apart. There, at one mean-value k-point, away from Γ, VASP relaxed eleven defect structures with PBEsol, and then, with r²SCAN+rVV10, the best at each charge that the defect held. A relaxation stops, often at its first step in the second functional, once it is predicted to gain under 4 meV more in the first or 8 meV in the second, and that gain is counted. One that runs out of steps may have up to 50 meV left. The size correction (after Kumagai and Oba) uses a static permittivity of 13.5 to 17.2 by axis, from our DFT code's perturbation theory with r²SCAN. That functional gives this crystal a direct gap of only 0.26 eV, so the permittivity is a rough one, from a coarse k-mesh that avoids the points of high symmetry.", "VASP then ran DD-RSH-CAM on four of the defect's structures and on the perfect cell, with the atoms held. Those are the states that were stable in r²SCAN or might become so, and the hybrid hasn't tested any other charge. The valence-band top is the perfect cell's highest level, moved by r²SCAN's step from its k-point to the true top, and the gap of 0.8 eV is DD-RSH-CAM's by our DFT code. These values leave out spin–orbit coupling, which narrows the ground state's gap by 0.07 eV. DD-RSH-CAM's share of exact exchange falls from 100% at short range to 9% at long range, which is the inverse of the crystal's electronic permittivity, and is half way between at 0.4 Å.", "Only the nearest neighbours are listed, so longer bonds may be left out.", "The remaining notes are on the crystal's structure and ground state.", "The ground state's two gaps alone don't show whether spin–orbit coupling has inverted the bands.", "r²SCAN+rVV10 puts Cu's and Ag's filled d levels too high, so such a compound's gap is typically 0.6 to 1.1 eV too narrow, and can close."], "caution": "Some of these results are doubtful; see the notes after them.", "structure": {"cell": {"a": 13.695, "b": 6.025, "c": 6.037, "beta": 115.1}, "sites": [["Ag", "4c", 0.247, 0, 0.3164], ["Hg", "2a", 0, 0.5451, 0], ["Sn", "2b", 0, 0.0584, 0.5], ["Te", "4c", 0.1405, 0.7852, 0.8666], ["S", "4c", 0.1143, 0.2687, 0.3588]], "relaxed_in": "r²SCAN+rVV10", "starting_structure": "a calculated one from the Open Quantum Materials Database"}, "values": {"host_band_gap_eV": 0.78, "stable_charges": [1, 0], "further_charges_may_be_stable": true, "transition_levels": [{"charges": "+1/0", "above_valence_band_eV": null, "below_conduction_band_eV": null}]}, "ground_state": {"method": "r²SCAN+rVV10", "program": "our DFT code", "energy_above_hull_meV_per_atom": 59, "magnetic_order": "none"}, "notes_on_the_results": {"notes": ["As the Fermi level rises through the gap, the defect's charge goes from +1 to 0. (+1/0) isn't settled: at a charge of 0, not every starting structure settled in the search for a distortion that traps its electron. It isn't known whether the defect can turn negative.", "Counting from the valence-band top, the study from r²SCAN+rVV10's energies, in HSE06's gap of 0.7 eV, has (+1/0) not settled.", "At a charge of +1, it has 1 Sn at 1.98 Å, where S had 1 Sn at 2.43 Å, 2 Ag at 2.50 to 2.53 Å and 1 Hg at 2.65 Å (of which 2 Ag are now 3.51 to 3.59 Å away and 1 Hg is now 3.34 Å away), and lies 0.7 Å off the site, and 2 Ag atoms have moved 0.7 to 0.8 Å away from the defect's site.", "These further numbers aren't settled. By DD-RSH-CAM's own states, at +1, 0 and −1, (+1/0) lies 0.48 eV inside the conduction band."]}, "run_times": {"this_property": ["Our DFT code, r²SCAN DFPT permittivity and Born charges with their ground state (8 atoms, 200 k-points, 600-point k-mesh for the density and further k-points of its own for the field's response): 2.8 min on 16 vCPUs (AMD EPYC).", "Our DFT code, RPA@r²SCAN dielectric matrix at one q-point with its ground state (8 atoms, 4 k-points, 941 empty bands, 150 eV screening cutoff): 23 s on 16 vCPUs (AMD EPYC).", "Our DFT code, DD-RSH-CAM single point, 2 runs (8 atoms, 75 k-points): 97 s to 3.0 min each on 16 vCPUs.", "Our DFT code, DD-RSH-CAM's screened stand-in single point with band energies, 2 runs (8 atoms, 75 k-points): 3.3 min (bands at 2 k-points) and 3.5 min (bands at 5 k-points) on 16 vCPUs (Intel Xeon).", "Our DFT code, r²SCAN single point, 2 runs (8 atoms): 6 s (48 k-points) and 18 s (200 k-points) on 4 vCPUs (AMD EPYC).", "Our DFT code, r²SCAN single point with band energies (8 atoms, 96 k-points, bands at 194 k-points): 19 s on 16 vCPUs (AMD EPYC).", "Our DFT code, r²SCAN single point with band energies, 3 runs (8 atoms, 96 k-points): from 13 s (bands at 6 k-points) to 19 s (bands at 16 k-points) on 4 vCPUs (AMD EPYC), summing to 48 s.", "Our DFT code, HSE06 single point with band energies, 2 runs (8 atoms, 75 k-points): 2.7 min (bands at 5 k-points) and 2.9 min (bands at 2 k-points) on 16 vCPUs.", "Our DFT code, HSE06 single point (8 atoms, 75 k-points): 60 s on 16 vCPUs (AMD EPYC).", "Our DFT code, r²SCAN single point with band energies (8 atoms, 75 k-points, bands at 4 k-points): 10 s on 4 vCPUs (AMD EPYC 9R45).", "Our DFT code, r²SCAN DFPT permittivity and Born charges with their ground state (8 atoms, 48 k-points): 8.1 min on 4 vCPUs (Intel Xeon 6975P-C).", "Our DFT code, r²SCAN DFPT Γ-point phonons with their ground state (8 atoms, 48 k-points): 46 min on 4 vCPUs (AMD EPYC).", "pydefect, finite-size charge corrections, 15 runs: 2 to 4 s each on 4 vCPUs, summing to 40 s.", "Its runs, timed or not, include those on the perfect crystal, and the semilocal search for the defect's structures."]}}